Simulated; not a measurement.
{"formula": "Rb4Ge(P2Se6)2", "space_group": "Pca2_1", "property": "relaxed structure and ground state", "method": {"name": "optB86b-vdW", "program": "VASP 6.6.1", "in_general": "The crystal is relaxed with density functional theory in VASP, a plane-wave PAW code, using optB86b-vdW, a nonlocal van der Waals functional, with spin. DFT starts from a learned potential's guess (PET-MAD or PET-OMat) where that lies near the starting structure, and from the starting structure too where the guess goes far. A few collinear magnetic orders are tried wherever a moment survives, and the relaxation keeps the starting symmetry unless such an order lowers it. All this is at 0 K, for perfectly ordered crystals, without zero-point energy, spin–orbit coupling or a Hubbard U. VASP gives the energies, forces and stresses, and our own optimiser moves the atoms and the cell, with the stress corrected for the finite cutoff."}, "values": {"volume_Å3_per_atom": 29.58, "density_g_per_cm3": 3.97, "formation_energy_eV_per_atom": -0.546, "band_gap_eV": 1.2, "least_direct_gap_eV": 1.2, "magnetic_order": "none"}, "structure": {"cell": {"a": 14.156, "b": 7.228, "c": 24.282}, "sites": [["Rb", "4a", 0.0243, 0.207, 0], ["Rb", "4a", 0.1189, 0.3177, 0.4008], ["Rb", "4a", 0.1577, 0.6956, 0.1317], ["Rb", "4a", 0.1865, 0.6799, 0.7745], ["Ge", "4a", 0.0883, 0.1458, 0.6942], ["P", "4a", 0.0425, 0.7566, 0.3078], ["P", "4a", 0.1047, 0.188, 0.8439], ["P", "4a", 0.1131, 0.3646, 0.5628], ["P", "4a", 0.2176, 0.1268, 0.5754], ["Se", "4a", 0.0132, 0.7274, 0.02], ["Se", "4a", 0.0504, 0.9784, 0.2384], ["Se", "4a", 0.053, 0.4845, 0.2691], ["Se", "4a", 0.0732, 0.4498, 0.6528], ["Se", "4a", 0.1004, 0.9219, 0.884], ["Se", "4a", 0.12, 0.917, 0.6247], ["Se", "4a", 0.1405, 0.4301, 0.8922], ["Se", "4a", 0.1439, 0.8216, 0.3711], ["Se", "4a", 0.1682, 0.2113, 0.1298], ["Se", "4a", 0.1918, 0.5932, 0.5263], ["Se", "4a", 0.2053, 0.1828, 0.7657], ["Se", "4a", 0.2523, 0.0173, 0.4953]], "relaxed_in": "optB86b-vdW", "starting_structure": "a measured one from the Crystallography Open Database", "before_relaxation": {"space_group": "Pca2_1", "cell": {"a": 14.188, "b": 7.357, "c": 24.291}, "sites": [["Rb", "4a", 0.0294, 0.2111, 0], ["Rb", "4a", 0.1237, 0.3074, 0.3995], ["Rb", "4a", 0.1662, 0.6952, 0.1264], ["Rb", "4a", 0.1766, 0.6883, 0.7736], ["Ge", "4a", 0.08, 0.1574, 0.6939], ["P", "4a", 0.0488, 0.7488, 0.3057], ["P", "4a", 0.096, 0.1982, 0.841], ["P", "4a", 0.108, 0.3542, 0.5614], ["P", "4a", 0.2109, 0.1284, 0.5774], ["Se", "4a", 0.0144, 0.7388, 0.0187], ["Se", "4a", 0.0558, 0.9624, 0.2372], ["Se", "4a", 0.0603, 0.4869, 0.2678], ["Se", "4a", 0.0669, 0.4436, 0.649], ["Se", "4a", 0.0948, 0.941, 0.881], ["Se", "4a", 0.1139, 0.9334, 0.6271], ["Se", "4a", 0.1322, 0.4314, 0.8887], ["Se", "4a", 0.1488, 0.8162, 0.3677], ["Se", "4a", 0.1784, 0.2152, 0.1311], ["Se", "4a", 0.1843, 0.5721, 0.5247], ["Se", "4a", 0.1934, 0.1947, 0.7644], ["Se", "4a", 0.2451, 0.0124, 0.5003]]}}, "measured": ["The calculation began from the structure of COD 4119042 (Morris et al., Journal of the American Chemical Society, 2012, doi:10.1021/ja309386e)."], "notes_on_the_results": {"notes": ["Relaxed Rb₄Ge(P₂Se₆)₂: space group Pca2_1, 84 atoms in the primitive cell, 29.58 Å³ per atom, 3.97 g/cm³", "Neighbours: Rb1 has 10 Se at 3.44 to 4.24 Å [1 more Se at 4.67 Å]. Rb2 has 10 Se at 3.46 to 4.23 Å [1 more Se at 4.74 Å]. Rb3 has 8 Se at 3.41 to 3.96 Å and 1 Ge at 3.97 Å [2 more Se at 4.23 to 4.24 Å]. Rb4 has 10 Se at 3.41 to 4.26 Å, 1 Rb at 4.11 Å and 1 Ge at 4.13 Å [1 more Se at 4.39 Å]. Ge has 4 Se (1 at 2.40, 2 at 2.41 and 1 at 2.42 Å) [GeSe₄ tetrahedron, angles 102 to 117°]. P1, P2, P3 and P4 have 3 Se at 2.16 to 2.38 Å and 1 P at 2.29 to 2.30 Å. Se1 and Se8 have 1 P at 2.16 to 2.17 Å and 4 Rb at 3.41 to 3.94 Å. Se2 has 1 P at 2.33 Å, 1 Ge at 2.41 Å (P–Se–Ge 92°) and 2 Rb at 3.63 and 4.26 Å. Se3 has 1 P at 2.18 Å and 4 Rb at 3.54 to 3.96 Å. Se4 has 1 P at 2.34 Å, 1 Ge at 2.42 Å (P–Se–Ge 97°) and 2 Rb at 3.47 and 3.75 Å. Se5, Se9 and Se10 have 1 P at 2.16 to 2.18 Å and 3 Rb at 3.41 to 3.78 Å. Se6 has 1 P at 2.38 Å, 1 Ge at 2.40 Å (P–Se–Ge 91°) and 3 Rb (1 at 3.53, 1 at 3.76 and 1 at 4.13 Å). Se7 has 1 P at 2.17 Å and 4 Rb (3 at 3.44 to 3.51 and 1 at 4.10 Å). Se11 has 1 P at 2.37 Å, 1 Ge at 2.41 Å (P–Se–Ge 100°) and 3 Rb (1 at 3.61, 1 at 3.65 and 1 at 4.23 Å). Se12 has 1 P at 2.16 Å and 4 Rb (1 at 3.45, 1 at 3.68 and 2 at 4.24 Å). The shortest Rb–P distance is 3.83 Å.", "DFT ends in this structure both from the starting structure and from a learned potential's guess.", "Formation energy: −0.546 eV per atom, from bcc Rb (space group Im-3m), Ge (space group Fd-3m), black P (space group Cmce; measured enthalpies usually start from red P or else from white P, which lies higher) and trigonal Se (space group P3_121).", "Magnetism: no moments survive from a start with parallel spins.", "Band gap (optB86b-vdW): 1.20 eV, direct, at a point near k = (0, 0.1, 0). Here k is in the reciprocal axes of the conventional cell."]}, "run_times": {"this_calculation": ["The learned potential PET-MAD, first guess at the structure, which DFT may not use (84 atoms): 20 s on 4 vCPUs (AMD EPYC).", "VASP, optB86b-vdW single point, 3 runs (84 atoms): from 23 min (4 k-points, spin-polarised, light settings) to 47 min (12 k-points) on 32 vCPUs, summing to 96 min.", "The learned potential PET-OMat, finite-difference Hessian to precondition DFT's relaxation, 2 runs (84 atoms): 24 to 25 s each on 4 vCPUs.", "VASP, optB86b-vdW relaxation, 2 runs (84 atoms, 4 k-points): 2.1 h (5 steps) and 2.6 h (9 steps) on 32 vCPUs.", "VASP, optB86b-vdW single point with band energies (84 atoms, 6 k-points, bands at 64 k-points): 3.2 h on 32 vCPUs (AMD EPYC).", "Together these used 305 vCPU-hours."]}}